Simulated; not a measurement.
{"formula": "RbK2Tl3I6", "space_group": "C2/m", "property": "electric field gradients and quadrupole couplings", "method": {"name": "r²SCAN+rVV10", "program": "dft", "known_error": "In our tests on 74 crystals, 83 quadrupole couplings of various elements lay typically 10% from the measured ones, and within 25% four times in five, though small ones can be far off."}, "notes": ["The gradients are for atoms at rest. Vzz is the tensor's principal value of largest size. A coupling is the size of eQVzz/h, for the isotope's tabulated quadrupole moment Q (Stone, IAEA, INDC(NDS)-0833, 2021). A site's number counts its element's sites in the structure's order.", "Spin–orbit coupling is left out, which can move the gradients at and beside Tl and I. In our tests it moved some heavy elements' by next to nothing, and Bi's in Bi₂Se₃ by over half.", "We haven't compared a gradient at Tl1 and Tl2 with measurement, so the known error doesn't cover it.", "The remaining notes are on the crystal's structure and ground state.", "Without spin–orbit coupling, the gap in r²SCAN+rVV10 of a halide of Tl or Pb is typically about 10% too narrow.", "With spin–orbit coupling a gap in r²SCAN+rVV10 is usually too narrow, so it needn't be nearer the real one than the gap without."], "values": {"sites": {"Rb": {"Vzz_1e21_V_per_m2": -0.54, "asymmetry": 0.18, "isotope": "87Rb", "quadrupole_coupling_size_MHz": 1.73, "highest_NQR_line_MHz": 0.87}, "K": {"Vzz_1e21_V_per_m2": -0.19, "asymmetry": 0.15, "isotope": "39K", "quadrupole_coupling_size_MHz": 0.277, "highest_NQR_line_MHz": 0.139}, "Tl1": {"Vzz_1e21_V_per_m2": 2.17, "asymmetry": 0.4}, "Tl2": {"Vzz_1e21_V_per_m2": -1.2, "asymmetry": 0.11}, "I1": {"Vzz_1e21_V_per_m2": 1.21, "asymmetry": 0.8, "Vzz_axis": "at 61° to its shortest bond (to K)", "isotope": "127I", "quadrupole_coupling_size_MHz": 20.2, "highest_NQR_line_MHz": 5.52}, "I2": {"Vzz_1e21_V_per_m2": 0.55, "asymmetry": 0.55, "Vzz_axis": "at 83° to its shortest bond (to Tl)", "isotope": "127I", "quadrupole_coupling_size_MHz": 9.1, "highest_NQR_line_MHz": 2.59}, "I3": {"Vzz_1e21_V_per_m2": 0.93, "asymmetry": 0.19, "Vzz_axis": "at 73° to its shortest bond (to Tl)", "isotope": "127I", "quadrupole_coupling_size_MHz": 15.4, "highest_NQR_line_MHz": 4.6}}}, "structure": {"cell": {"a": 21.715, "b": 4.965, "c": 9.985, "beta": 103.53}, "sites": [["Rb", "2a", 0, 0, 0], ["K", "4i", 0.3321, 0, 0.6644], ["Tl", "2c", 0, 0, 0.5], ["Tl", "4i", 0.3346, 0, 0.1674], ["I", "4i", 0.1667, 0, 0.5841], ["I", "4i", 0.1707, 0, 0.0873], ["I", "4i", 0.4978, 0, 0.7414]], "relaxed_in": "r²SCAN+rVV10", "starting_structure": "a calculated one from the Alexandria database"}, "ground_state": {"method": "r²SCAN+rVV10", "program": "dft", "energy_above_hull_meV_per_atom": 17, "magnetic_order": "none"}, "notes_on_the_results": {"notes": ["By Löwdin's projections, I1's p orbital along the axis of Vzz holds 1.83 electrons, and the two across it 1.83 each on average; I2's p orbital along the axis of Vzz holds 1.83 electrons, and the two across it 1.83 each on average; I3's p orbital along the axis of Vzz holds 1.83 electrons, and the two across it 1.83 each on average. These counts move charge from anions to cations, so they compare only between sites with like neighbours, and to about 0.03 electron. In our tests an imbalance of under 0.2 electron followed the gradient poorly."]}, "run_times": {"this_property": ["r²SCAN+rVV10 single point with electric field gradients (12 atoms, 96 k-points): 9 s on 16 vCPUs (AMD EPYC).", "r²SCAN+rVV10 single point (12 atoms, 96 k-points): 16 s on 16 vCPUs (AMD EPYC).", "Together these used 6.7 vCPU-minutes."]}}